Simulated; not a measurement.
{"what": "the O 1s XPS line, atom by atom", "series": ["the O 1s line in this stack, by the atom's bonds and depth, with typical atoms of the commonest and the most unlike bondings", "the O 1s line of O in each bonding at an interface, from that of the amorphous SiO₂ there, by the stack"], "stack": "SiO₂ on the polar faces of 4H-SiC (model 2)", "model": "The clean cell has 280 atoms and is 11.1 × 11.1 Å in the plane. It repeats 15 Å of 4H-SiC and 11 Å of amorphous SiO₂, with no vacuum. In the plane the 4H-SiC has r²SCAN's lattice constant (a = 3.078 Å). The film is one small, fully bonded network of about 2.3 g/cm³, which stands in for the glass. Interface 1 has 11 Si–O bonds to the film, with one C adatom on three Si. Interface 2 has six C–Si and three C–O bonds to the film. The cell is one of 48 networks that were annealed by switching bonds under a model of springs, with eight H atoms on chosen sorts of site. The learned potential PET-MAD relaxed the lowest, and r²SCAN chose among eight for a low energy, a clean gap, a small field in the channel and a usual density. The cell was aged until 47 anneals and pushes with PET-MAD proposed nothing that r²SCAN put 0.01 eV lower. r²SCAN then relaxed its atoms and its period. A real interface has many local structures, and this is only one. The disorder of so small a cell leaves a built-in field of about 0.6 V/nm in the film, in HSE06, which shifts its levels with depth.", "method": "XPS binding energies by ΔSCF in VASP 6.6.1, with plane waves to 420 eV and PAW potentials, in the screened hybrid HSE06, the meta-GGA r²SCAN and the GGA PBEsol, each self-consistent. A binding energy is the total energy with one core electron taken from one atom, less the ground state's, with the atoms held. The valence electrons relax about the hole. The hole is spherical and has no spin, and the other core electrons are frozen, so there are no multiplets, spin–orbit splittings, satellites or widths. The structures were relaxed beforehand in our DFT code's HSE06. The runs have the one k-point (¼, ¼, ¼). The electron leaves the cell, and the hole's periodic images are removed by this study's own solution of Komsa and Pasquarello's model, with the layers' calculated optical permittivities. That leaves a lone hole at its nearest interface, with the thick layer on each side going on for ever, and with any layer of under 8.5 Å between them as it is. No layer has free carriers. The PAW files are C, H, O and Si_GW. VASP's warning from BRMIX comes once, as a charged cell's run starts from neutral atoms' densities, and is harmless there. Where mixing didn't settle, a run went on by direct minimisation, and any error from FEXCP is that first try's.", "known_errors": "Against measurements, this study's HSE06 values (r²SCAN's at metals) were off on average by 0.32 eV (28.4%) in 55 shifts of atoms at interfaces or defects (with the right sign in 50 of the 51 of 0.3 eV or more), 0.33 eV (12.1%) in 16 shifts between layers (with the right sign in 16 of the 16 of 0.3 eV or more) and 0.42 eV (42% of a typical shift of 1 eV) in 38 lines counted from another element's or from a metal's Fermi level. Our marks are 25% with nine right signs in ten for each of the first two groups, and 0.5 eV for the third. By those, the first misses. Without GeO₂'s values, whose miss led us to change Ge's PAW file, the first group was 0.29 eV (26.6%) off, and the first misses. 49 more measured values have no calculated one. A measured peak's assignment to a bonding is itself often inferred, and some were measured on another shell, as Ga's and Ge's 3d. Of the shifts in the first two groups, O's 12 were 0.50 eV (32.1%) off. As a test of the frozen core, HSE06's shifts between gas molecules were set against all-electron ΔSCF in PySCF: O 1s was, on average over 15 shifts, 0.02 eV (1%) off. In r²SCAN, a cell of twice the area moved six shifts in three clean stacks by up to 0.04 eV (4% of a shift of 1 eV), and a 4 × 4 mesh of k-points by up to 0.01. A shift between two layers includes this model's interface dipole. Its error can only be judged from the band offsets, which have the functional's own error too. In our DFT code's HSE06 its barrier for holes from 4H-SiC into amorphous SiO₂, at its (0001) face, is 0.59 eV (21%) under the median of 4 laboratories' measurements, which span 1.1 eV.", "conventions": "A shift is positive where the binding energy is higher, and counts from a layer's mean line in the clean stack: O 1s from that of the amorphous SiO₂. A mean line is that of the layer's regular inner atoms, with their mean initial state and the mean screening of up to three of them. A shift's initial-state part is that of the core's Kohn–Sham level in the ground state, and its final-state part is the rest, which comes from how the hole is screened. Each binding energy is calculated as a difference from the same line in a gas, and put on an absolute scale by the measured O 1s at 539.9 eV in H₂O (as given in Huang, J. Chem. Theory Comput., 20, 7990, 2024). A shift uses no measured value. The valence edge of 4H-SiC is its bulk's, at the layer's middle in the clean stack, in each functional's own bands, and a crystal's includes spin–orbit coupling. Its distance from this cell's last filled level is our DFT code's, with r²SCAN's for PBEsol. A measurement from the Fermi level is higher by that level's height over the edge. An IAO charge is an atom's charge in our DFT code's intrinsic atomic orbitals, in HSE06, without the hole. Atoms keep their numbers in the clean stack. A depth counts from the plane that divides two layers, which an interface's own atoms can lie on either side of. Interface 1 is the Si face, (0001), of 4H-SiC under SiO₂. Interface 2 is the C face, (000-1), of 4H-SiC under SiO₂.", "mean_lines": [{"line": "O 1s", "layer": "amorphous SiO₂", "inner_atoms": 27, "of_which_a_hole_counts_in_the_mean": 3, "shift_eV": "the zero", "O 1s binding energy from the valence edge of 4H-SiC, eV": {"HSE06": 530.98, "r²SCAN": 531.47, "PBEsol": 531.71}, "standard_deviation_of_their_initial_state_shifts_in_PBEsol_eV": 0.18, "slope_of_the_layer's_initial_state_shifts_along_z_in_PBEsol_eV_per_nm": 0.47, "part of the line that is screening by the other layers, in the continuum model, eV": -0.16}], "atoms_with_a_hole": [{"atom": "O229", "place": "0.8 Å into the amorphous SiO₂ from interface 1", "bonds_angstrom": {"Si201": 1.6, "Si180": 1.635}, "bond_angles_degrees": [129], "iao_charge": -0.89, "O 1s shift, eV": {"HSE06": -0.82, "r²SCAN": -0.82, "PBEsol": -0.84}, "parts_of_PBEsol's_shift_eV": {"initial_state": -0.21, "final_state": -0.63}}, {"atom": "O248", "place": "5.2 Å into the amorphous SiO₂ from interface 1", "bonds_angstrom": {"Si211": 1.626, "Si213": 1.629}, "bond_angles_degrees": [128], "iao_charge": -0.91, "O 1s shift, eV": {"HSE06": 0.28, "r²SCAN": 0.26, "PBEsol": 0.27}, "parts_of_PBEsol's_shift_eV": {"initial_state": 0.22, "final_state": 0.05}}, {"atom": "O228", "place": "5.6 Å into the amorphous SiO₂ from interface 2", "bonds_angstrom": {"Si214": 1.615, "Si202": 1.621}, "bond_angles_degrees": [137], "iao_charge": -0.93, "O 1s shift, eV": {"HSE06": -0.05, "r²SCAN": -0.05, "PBEsol": -0.05}, "parts_of_PBEsol's_shift_eV": {"initial_state": -0.01, "final_state": -0.04}}, {"atom": "O235", "place": "5.4 Å into the amorphous SiO₂ from interface 2", "bonds_angstrom": {"Si214": 1.606, "Si217": 1.607}, "bond_angles_degrees": [138], "iao_charge": -0.92, "O 1s shift, eV": {"HSE06": -0.15, "r²SCAN": -0.15, "PBEsol": -0.13}, "parts_of_PBEsol's_shift_eV": {"initial_state": -0.12, "final_state": -0.01}}, {"atom": "O244", "place": "0.7 Å into the amorphous SiO₂ from interface 2", "bonds_angstrom": {"C8": 1.463, "Si196": 1.633}, "bond_angles_degrees": [128], "iao_charge": -0.67, "O 1s shift, eV": {"HSE06": -0.36, "r²SCAN": -0.38, "PBEsol": -0.35}, "parts_of_PBEsol's_shift_eV": {"initial_state": 0.64, "final_state": -0.99}}], "agreement_of_the_functionals_on_those_shifts": {"margin": 0.1, "all methods": {"on_each_atom's_sign": {"agree": 4, "disagree": 0, "too_close_to_tell": 1}, "on_each_pair's_order": {"agree": 9, "disagree": 0, "too_close_to_tell": 1}}, "r²SCAN against HSE06": {"on_each_atom's_sign": {"agree": 4, "disagree": 0, "too_close_to_tell": 1}, "on_each_pair's_order": {"agree": 9, "disagree": 0, "too_close_to_tell": 1}, "mean_difference": -0.008, "mean_absolute_difference_as_percent_of_the_mean_size": 2.4, "mean_absolute_difference_in_changes_between_atoms_as_percent_of_their_mean_size": 2.4}, "PBEsol against HSE06": {"on_each_atom's_sign": {"agree": 4, "disagree": 0, "too_close_to_tell": 1}, "on_each_pair's_order": {"agree": 9, "disagree": 0, "too_close_to_tell": 1}, "mean_difference": 0.0, "mean_absolute_difference_as_percent_of_the_mean_size": 3.6, "mean_absolute_difference_in_changes_between_atoms_as_percent_of_their_mean_size": 4.0}}, "PBEsol's initial-state shifts of all the O atoms, with no hole": [{"layer": "amorphous SiO₂", "bonded_to": "one C and one Si", "atoms": 3, "mean_eV": 0.6, "range_eV": [0.53, 0.65]}, {"layer": "amorphous SiO₂", "bonded_to": "two Si", "atoms": 59, "mean_eV": -0.01, "range_eV": [-0.48, 0.29]}], "median minutes for one hole on 32 CPUs, with each functional starting from the last one's orbitals": {"PBEsol": 2.0, "r²SCAN": 2.9, "HSE06": 15.6}, "run_times": ["single points of the ground state in VASP, in PBEsol, then r²SCAN, then HSE06 (280 atoms): 1,811 s on 32 vCPUs (AMD EPYC).", "single points with a core hole in VASP, in PBEsol, then r²SCAN, then HSE06, 5 runs (280 atoms): 1,007 to 1,769 s each on 32 vCPUs (AMD EPYC)."]}